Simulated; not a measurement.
{"formula": "Ba3Rh2RuO9", "space_group": "R3m", "property": "surface energy and work function", "of": {"face": "(0 1 -1 2)", "terminations": ["half a plane of O, with BaO at 0.27 Å beneath it as cut", "half a plane of O, with BaO at 0.33 Å beneath it as cut"]}, "method": {"name": "r²SCAN on a slab", "program": "dft", "known_error": "In our r²SCAN tests on four faces of Fe and Ni, work functions were 0.25 to 1.0 eV too low, and Fe's mean surface energy matched measurement; other magnets' are untested."}, "notes": ["The slab was started in the crystal's magnetic order, and no other was tried at the face.", "The surface stress is rough: in our test on one face of a metal, it went from 0.8 to 1.9 N/m with the mesh and the thickness.", "The moments are sizes, for each element's outermost atoms, however deep those lie. Each is within a sphere whose radius is about 0.4 of its atom's shortest bond, so a change in that bond at the face changes the value by that alone.", "The cut leaves half of one plane on each side, and a face that ends in a whole plane can have very different values.", "The cut breaks 30.5 Ba–O (2.86 to 3.02 Å), 2.2 Rh–O (2.03 Å) and 2.2 Ru–O (1.94 Å) bonds per nm², for the two new faces together.", "The slab's two sides differ, so its energy and stress are their means, and any pair of numbers is in the order of the terminations.", "The slab is bare and stoichiometric. A learned potential (PET-OMat) chose its cut and starting positions, from which r²SCAN relaxed it, with its middle held. A reconstruction may have been missed, and no other thickness was tried.", "The remaining notes are on the crystal's structure and ground state.", "r²SCAN can choose the wrong magnetic order, or give one to a crystal that really has none."], "caution": "The crystal's structure or ground state is in some doubt; see the notes after the results.", "structure": {"cell": {"a": 5.762, "c": 21.682}, "sites": [["Ba", "3a", 0, 0, 0], ["Ba", "3a", 0, 0, 0.2146], ["Ba", "3a", 0, 0, 0.4362], ["Rh", "3a", 0, 0, 0.7189], ["Rh", "3a", 0, 0, 0.835], ["Ru", "3a", 0, 0, 0.6018], ["O", "9b", 0.1567, 0.8433, 0.7776], ["O", "9b", 0.1636, 0.8364, 0.5535], ["O", "9b", 0.1779, 0.8221, 0.3258]], "relaxed_in": "r²SCAN", "starting_structure": "a guess, made by putting other elements into another crystal's structure, and relaxing or resizing it with learned potentials", "slab": {"atoms": 45, "thickness_A": 13.6, "surface_cell": {"a": 5.76, "b": 7.96, "gamma": 90.0}}}, "values": {"mean_surface_energy_J_per_m2": 1.06, "work_function_eV": [3.71, 3.91], "mean_tensile_surface_stress_averaged_over_directions_N_per_m": 0.6, "outer_atoms_move_out_from_slab_middle_A": [{"O": -0.2}, {"O": -0.23}], "moment_within_spheres_of_topmost_atoms_μB": [{"Ru": 1.09}, {"Ru": 1.24}], "their_moment_within_spheres_in_the_crystal_μB": [{"Ru": 1.28}, {"Ru": 1.28}]}, "ground_state": {"method": "r²SCAN", "program": "dft", "energy_above_hull_meV_per_atom": 0, "magnetic_order": "ferromagnetic", "kind_of_order_is_decided_in_this_method": false}, "notes_on_the_results": {"notes": ["Another cut of this face gives 1.12 J/m², as the mean of its two sides.", "The remaining notes are on the crystal's structure and ground state.", "The magnetic order is undecided, since the lowest states are too close to rank with confidence.", "The Ru ions lie on a symmetry axis and, by a rough count from the net moment, may have their d level partly filled, and no run started from a Jahn–Teller distortion that alternates from ion to ion. So r²SCAN could have missed a gap that needs such a distortion, or an order of the orbitals or charges.", "Without a U, the gap in r²SCAN of a compound with moments on an open d shell can be several times too narrow.", "The ground state leaves out spin–orbit coupling, which is strong on Ru, and can change or remove the moments, and with them the order and any gap."]}, "run_times": {"this_property": ["The learned potential PET-OMat, first guess at the structure, which DFT may not use (15 atoms): 16 s on 4 vCPUs (Intel Xeon).", "The learned potential PET-OMat, screening and relaxations of candidate slabs, 4 runs: from 2.3 min (at most 96 atoms, 1 face) to 8.0 min (at most 96 atoms, 12 faces) on 16 vCPUs (AMD EPYC), summing to 16 min.", "r²SCAN relaxation in a fixed cell, 6 runs (spin-polarised, cell with vacuum): from 2.6 min (45 atoms, 49 k-points, 6 steps) to 14 min (60 atoms, 28 k-points, 13 steps) on 16 vCPUs (AMD EPYC), summing to 32 min.", "r²SCAN single point, 9 runs (spin-polarised): from 3.0 min (45 atoms, 70 k-points, cell with vacuum) to 15 min (60 atoms, 60 k-points, cell with vacuum) on 16 vCPUs (AMD EPYC), summing to 50 min.", "Together these used 26 vCPU-hours.", "These runs were for 6 cuts of its faces together."]}}